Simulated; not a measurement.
{"material": "AuSn₂ with Bi on 8 of 16 Sn sites", "family": "alloyed compounds of solder joints and wire bonds", "design": {"compound": "AuSn2", "pad_additive": "none", "pad_percent": 40, "solder_additive": "Bi", "solder_percent": 50}, "formula": "AuSnBi", "started_from": "a measured structure of the plain compound (Zeitschrift für Naturforschung B 61, 108, 2006; Crystallography Open Database 7209398)", "space_group_of_that_start": "Pbca", "method": "r²SCAN, at 0 K, with the cell and atoms relaxed and without spin–orbit coupling", "check_against_measurements": {"summary": "For plain compounds the change of volume passed its check against diffraction, where differences between two missed by 1.6 percentage points (root mean square, 106 crystals), or 2.1 for those of Fe and Co (19). So did an additive's effect on it in alloys without Fe or Co, missing by 0.8 in 10 series. The heat was compared with calorimetry on 52 crystals, and on 11 additions, whose effects it missed by 3.7 kJ for each mole of atoms, against a bar of 2.5, and the energy above rivals is unchecked.", "properties": {"change of volume": {"bar": "missed, with an error in an additive's effect of 1.01 percentage points in alloys with Fe or Co, the only ones that missed, against a bar of 1 and 1.7 for predicting no change", "least_change_taken_as_resolved": "2.2 percentage points"}, "heat of reaction": {"bar": "missed, with an error in a change of 11 kJ for each mole of atoms, against a bar of 8 and 27 for predicting no change", "least_change_taken_as_resolved": "11.1 kJ/mol of atoms"}}}, "warnings": "The compound is in the lowest of the ordered structures that were tried, which isn't always the one that is known, and it may form only when hot or under pressure. Most measured compounds of Cu, Ni, Fe and Co give out more heat than is calculated, so a positive heat needn't mean that one doesn't form. The rivals are the elements and a list of binary compounds, calculated in the same way, with no solid solutions or ternary compounds. Phonons aren't tested.", "volume_change_on_forming_from_the_solid_elements_percent": -1.51, "heat_of_formation_kJ_per_mole_of_atoms": -9.33, "energy_above_its_rivals_kJ_per_mole_of_atoms": 3.07, "rivals_lowest_mixture_by_shares_of_the_atoms": {"Bi": 0.333, "AuSn": 0.667}, "largest_move_of_an_atom_on_relaxing_angstrom": 0.59, "largest_strain_of_the_cells_shape_percent": 10.5, "passes_the_test_of_stability": true, "test_of_stability": "On relaxing, no atom moves by over 0.6 Å and the cell's shape strains by at most 12%. The crystal also lies at most 5 kJ for each mole of atoms above its rivals, or, if the compound without additives already lies above its own rivals, at most 5 kJ more than that.", "volume_cubic_angstrom_per_atom": 26.906, "density_g_per_cm3": 10.793, "structure_before_relaxing": {"cell_angstrom": [[7.1881, 0.0, 0.0], [0.0, 7.3059, 0.0], [0.0, 0.0, 12.2681]], "symbols": ["Au", "Au", "Au", "Au", "Au", "Au", "Au", "Au", "Bi", "Bi", "Bi", "Bi", "Bi", "Bi", "Bi", "Bi", "Sn", "Sn", "Sn", "Sn", "Sn", "Sn", "Sn", "Sn"], "fractional_positions": [[0.0118, 0.1081, 0.1165], [0.9882, 0.8919, 0.8835], [0.4882, 0.8919, 0.6165], [0.5118, 0.1081, 0.3835], [0.5118, 0.3919, 0.8835], [0.4882, 0.6081, 0.1165], [0.9882, 0.6081, 0.3835], [0.0118, 0.3919, 0.6165], [0.1291, 0.0278, 0.6723], [0.8709, 0.9722, 0.3277], [0.3709, 0.9722, 0.1723], [0.6291, 0.0278, 0.8277], [0.6291, 0.4722, 0.3277], [0.3709, 0.5278, 0.6723], [0.8709, 0.5278, 0.8277], [0.1291, 0.4722, 0.1723], [0.1474, 0.2488, 0.4106], [0.8526, 0.7512, 0.5894], [0.3526, 0.7512, 0.9106], [0.6474, 0.2488, 0.0894], [0.6474, 0.2512, 0.5894], [0.3526, 0.7488, 0.4106], [0.8526, 0.7488, 0.0894], [0.1474, 0.2512, 0.9106]]}, "structure_after_relaxing": {"cell_angstrom": [[6.8795, 0.0, 0.0], [-0.0, 6.9209, 0.0], [0.0, 0.0, 13.5627]], "symbols": ["Au", "Au", "Au", "Au", "Au", "Au", "Au", "Au", "Bi", "Bi", "Bi", "Bi", "Bi", "Bi", "Bi", "Bi", "Sn", "Sn", "Sn", "Sn", "Sn", "Sn", "Sn", "Sn"], "fractional_positions": [[-0.00551, 0.17657, 0.12263], [1.00551, 0.82343, 0.87737], [0.50551, 0.82343, 0.62263], [0.49449, 0.17657, 0.37737], [0.49449, 0.32343, 0.87737], [0.50551, 0.67657, 0.12263], [1.00551, 0.67657, 0.37737], [-0.00551, 0.32343, 0.62263], [0.12594, -0.05499, 0.68179], [0.87406, 1.05499, 0.31821], [0.37406, 1.05499, 0.18179], [0.62594, -0.05499, 0.81821], [0.62594, 0.55499, 0.31821], [0.37406, 0.44501, 0.68179], [0.87406, 0.44501, 0.81821], [0.12594, 0.55499, 0.18179], [0.1385, 0.31365, 0.43384], [0.8615, 0.68635, 0.56616], [0.3615, 0.68635, 0.93384], [0.6385, 0.31365, 0.06616], [0.6385, 0.18635, 0.56616], [0.3615, 0.81365, 0.43384], [0.8615, 0.81365, 0.06616], [0.1385, 0.18635, 0.93384]]}, "additives_sites": "One ordered arrangement, the lowest that the learned potential PET-MAD found on relaxing candidates. It also gave the starting volume.", "unused_percentage": "Where the design's additive is \"none\", nothing is added, and the percentage beside it has no effect.", "run_times": ["search of arrangements with the learned potential PET-MAD (24 atoms): 152 s on 16 vCPUs (Intel Xeon).", "r²SCAN relaxation of the cell, 2 runs (24 atoms): 215 to 823 s each on 16 vCPUs (AMD EPYC, Intel Xeon).", "r²SCAN bands in the DFT code (24 atoms): 116 s on 16 vCPUs (Intel Xeon)."]}